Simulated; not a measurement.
{"formula": "VCrRu", "space_group": "Amm2", "property": "plasma frequency and Fermi velocity", "method": {"name": "r²SCAN", "program": "The DFT code and BoltzTraP2 26.3.1", "known_error": "In our tests on 28 metals, its plasma frequencies missed the measured ones by 13% in the median and were mostly too high, most of all in the magnets Fe and FeSn, at 1.7 and 2.6 times the measured."}, "notes": ["BoltzTraP2 interpolated the bands from 1089 irreducible k-points. The sums over the Fermi surface are at 300 K, without spin–orbit coupling. The plasma frequency is Drude's, unscreened. All electrons are taken to have one mean free path λ, which isn't calculated. Correlations that make electrons heavier are left out.", "These are the figures of the magnetic order that is given, and can change much with that order.", "The remaining notes are on the crystal's structure and ground state.", "r²SCAN puts the magnetic metals Cr, Fe and Co too low in energy beside many of their compounds, so one that has been made can seem unstable, most of all where that element is among its competing phases.", "r²SCAN can give a metal moments that are too large, or that the real one lacks, and can choose the wrong order."], "values": {"plasma_frequency_eV": 3.85, "rms_fermi_velocity_1e5_m_per_s": 3.36, "resistivity_times_mean_free_path_1e-16_ohm_m2": 13.1, "lowest_plasma_frequency_eV": 2.87, "highest_plasma_frequency_eV": 4.37, "resistivity_times_mean_free_path_along_best_axis_1e-16_ohm_m2": 9.84, "resistivity_times_mean_free_path_along_worst_axis_1e-16_ohm_m2": 26.8, "spin_polarisation_of_current_percent": -7}, "structure": {"cell": {"a": 2.959, "b": 4.218, "c": 12.681}, "sites": [["V", "2a", 0, 0, 0], ["V", "2a", 0, 0, 0.3339], ["Cr", "2a", 0, 0, 0.6564], ["Cr", "2b", 0.5, 0, 0.4992], ["Ru", "2b", 0.5, 0, 0.1722], ["Ru", "2b", 0.5, 0, 0.8354]], "relaxed_in": "r²SCAN", "starting_structure": "a calculated one from the Alexandria database"}, "ground_state": {"method": "r²SCAN", "program": "dft", "energy_above_hull_meV_per_atom": 57, "magnetic_order": "ferrimagnetic"}, "notes_on_the_results": {"notes": ["The plasma frequency is 4.37 eV along a, 4.13 along b and 2.87 along c, with a root mean square of 3.85.", "The resistivity times λ is 9.84 × 10⁻¹⁶ Ω m² along a, 11.1 along b and 26.8 along c, with a harmonic mean of 13.1.", "The mean plasma frequency is 2.62 eV for the majority spin and 2.81 eV for the minority spin, which add in squares. In these sums the two spins have 0.56 and 0.10 states per eV and atom, with root-mean-square velocities of 2.49 and 6.27 × 10⁵ m/s. With one relaxation time, the current's spin polarisation is 7%, in favour of the minority spin."]}, "run_times": {"this_property": ["r²SCAN single point with band energies, 6 runs (6 atoms, 1,080 k-points, spin-polarised): from 19 s (bands at 161 k-points) to 29 s (bands at 545 k-points) on 16 vCPUs (AMD EPYC), summing to 2.5 min.", "BoltzTraP2, band interpolation and Boltzmann transport, 3 runs (6 atoms): from 16 s (17 bands, 432 irreducible k-points) to 31 s (17 bands, 1,089 irreducible k-points) on 4 vCPUs (AMD EPYC), summing to 64 s.", "Together these used 44 vCPU-minutes."]}}